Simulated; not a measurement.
{"material": "amorphous Mg₀.₇B₀.₃O₀.₉₉N₀.₁₁ on GaN", "family": "amorphous insulators on GaN and silicon carbide", "design": {"channel": "GaN", "host": "Mg", "guest": "B", "share": 0.3, "nitrogen": 0.1}, "what": "one periodic stack of amorphous Mg₀.₇B₀.₃O₀.₉₉N₀.₁₁ and GaN(0001), with two interfaces", "formula": "Ga120Mg47B20H18N128O74", "method": "Quenched from the melt with the learned potential PET-MAD, and partly relaxed in r²SCAN with the channel's inner planes held. The barriers use this stack's line-up, HSE06 edges for the channel, and dielectric-dependent PBE0 edges for the vibrating glass. The channel is two mirrored halves, whose backs are capped with hydrogen and face each other across a gap.", "check_against_measurements": {"summary": "Barriers for holes were compared with 18 photoemission values from three groups, mostly of simple oxides on GaN. A change of insulator within one group's values was 0.63 eV off, against 1.03 eV for predicting no change, but among the metal oxides alone it was hardly better than predicting no change. Barriers for electrons failed the same check (1.6 eV off, no better than no change), and oxynitrides, the interface's own dipole and the other properties are unchecked.", "properties": {"barrier for holes": {"bar": "missed, with an error in a change of 0.63 eV, where 0.5 was allowed and predicting no change gives 1.03", "least_change_taken_as_resolved": "0.65 eV"}}, "failed": {"barrier for electrons": "an error in a change of 1.63 eV, against a bar of 0.50 and 1.60 for predicting no change"}}, "known_limit": "Against 12 measured cases on GaN and SiC, ten of this method's conduction edges were within about 0.8 eV, as often high as low. MgO's was about 3 eV too low, and that of an oxide of Al and Ti 1.5 eV too high. So a change in the barrier for electrons between insulators was no better than predicting none.", "caveats": ["By our own rule, a cell is partly crystallised if its cations' strongest Bragg peak is over half a perfect crystal's. Glassy ones have 0.15 to 0.4 of it, and some lie between.", "The hybrid's gaps of these glasses can miss those of real films by about 2 eV either way. Silica's is 9.9 eV against a measured 8.9 (Afanas'ev and Stesmans, 2000), and MgO's barriers on GaN are 2.3 eV for holes and 0.1 for electrons, against a measured 1.2 and 2.8 (Supardan and colleagues, 2019)."], "why_null": "On GaN, this method put the conduction edge about 3 eV too low for MgO, and 1.5 eV too high for an oxide of Al and Ti, so it gives no barrier for electrons for insulators like those.", "against_photoemission": "This very pair wasn't compared. In the check's MgO on GaN, the insulator's conduction edge over the channel's valence edge is 2.91 eV below one group's measured value, and the barrier for holes is 1.12 eV above one group's measured value. Nitrogen moves the valence edge, and this design may miss by another amount.", "quench_ps": 13.8, "partly_crystallised": false, "strongest_bragg_peak_of_the_cations": 0.149, "barriers_ev": {"electrons": null, "holes": 1.315}, "r2scan_gap_at_one_k_point_ev": 1.522, "largest_force_left_ev_angstrom": 0.103, "structure_from_learned_potential": {"lattice_angstrom": [[9.567, 5.524, 0.0], [-9.567, 5.524, 0.0], [0.0, 0.0, 46.352]], "sites_fractional": [["Ga", 0.0004, 0.5011, 0.6051], ["Ga", 0.1717, 0.8392, 0.6048], ["Ga", 0.9928, 0.9953, 0.6008], ["Ga", 0.1642, 0.3257, 0.6051], ["Ga", 0.3311, 0.6611, 0.6074], ["Ga", 0.3361, 0.1641, 0.6031], ["Ga", 0.5017, 0.498, 0.6052], ["Ga", 0.6709, 0.8347, 0.6045], ["Ga", 0.5013, 0.9961, 0.6058], ["Ga", 0.668, 0.3288, 0.6051], ["Ga", 0.8335, 0.6604, 0.6063], ["Ga", 0.8328, 0.1701, 0.603], ["N", 0.1699, 0.6694, 0.5924], ["N", 0.3376, 0.9988, 0.5904], ["N", 0.1652, 0.1605, 0.5904], ["N", 0.3322, 0.4967, 0.5922], ["N", 0.4999, 0.8266, 0.5928], ["N", 0.5035, 0.3323, 0.5913], ["N", 0.6698, 0.6676, 0.5923], ["N", 0.8295, 0.0018, 0.5901], ["N", 0.6634, 0.1623, 0.5906], ["N", 0.8323, 0.4963, 0.591], ["N", 0.9986, 0.8286, 0.5913], ["N", 0.0025, 0.3351, 0.591], ["Ga", 0.1675, 0.667, 0.5498], ["Ga", 0.334, 0.9996, 0.5488], ["Ga", 0.1671, 0.1668, 0.5485], ["Ga", 0.3332, 0.5001, 0.5498], ["Ga", 0.4995, 0.8322, 0.5498], ["Ga", 0.5011, 0.3335, 0.5491], ["Ga", 0.6674, 0.6667, 0.5495], ["Ga", 0.832, 0.0003, 0.5481], ["Ga", 0.6655, 0.1661, 0.5489], ["Ga", 0.8331, 0.4994, 0.5492], ["Ga", 0.9998, 0.8315, 0.549], ["Ga", 0.0009, 0.3341, 0.5491], ["N", 0.0, 0.5, 0.5355], ["N", 0.1667, 0.8333, 0.5355], ["N", 0.0, 0.0, 0.5355], ["N", 0.1667, 0.3333, 0.5355], ["N", 0.3333, 0.6667, 0.5355], ["N", 0.3333, 0.1667, 0.5355], ["N", 0.5, 0.5, 0.5355], ["N", 0.6667, 0.8333, 0.5355], ["N", 0.5, 0.0, 0.5355], ["N", 0.6667, 0.3333, 0.5355], ["N", 0.8333, 0.6667, 0.5355], ["N", 0.8333, 0.1667, 0.5355], ["Ga", 0.0, 0.5, 0.4932], ["Ga", 0.1667, 0.8333, 0.4932], ["Ga", 0.0, 0.0, 0.4932], ["Ga", 0.1667, 0.3333, 0.4932], ["Ga", 0.3333, 0.6667, 0.4932], ["Ga", 0.3333, 0.1667, 0.4932], ["Ga", 0.5, 0.5, 0.4932], ["Ga", 0.6667, 0.8333, 0.4932], ["Ga", 0.5, 0.0, 0.4932], ["Ga", 0.6667, 0.3333, 0.4932], ["Ga", 0.8333, 0.6667, 0.4932], ["Ga", 0.8333, 0.1667, 0.4932], ["N", 0.1667, 0.6667, 0.4794], ["N", 0.3333, 1.0, 0.4794], ["N", 0.1667, 0.1667, 0.4794], ["N", 0.3333, 0.5, 0.4794], ["N", 0.5, 0.8333, 0.4794], ["N", 0.5, 0.3333, 0.4794], ["N", 0.6667, 0.6667, 0.4794], ["N", 0.8333, 1.0, 0.4794], ["N", 0.6667, 0.1667, 0.4794], ["N", 0.8333, 0.5, 0.4794], ["N", 0.0, 0.8333, 0.4794], ["N", 1.0, 0.3333, 0.4794], ["Ga", 0.1667, 0.6667, 0.4372], ["Ga", 0.3333, 1.0, 0.4372], ["Ga", 0.1667, 0.1667, 0.4372], ["Ga", 0.3333, 0.5, 0.4372], ["Ga", 0.5, 0.8333, 0.4372], ["Ga", 0.5, 0.3333, 0.4372], ["Ga", 0.6667, 0.6667, 0.4372], ["Ga", 0.8333, 1.0, 0.4372], ["Ga", 0.6667, 0.1667, 0.4372], ["Ga", 0.8333, 0.5, 0.4372], ["Ga", 0.0, 0.8333, 0.4372], ["Ga", 1.0, 0.3333, 0.4372], ["N", 0.0, 0.5, 0.4234], ["N", 0.1667, 0.8333, 0.4234], ["N", 0.0, 0.0, 0.4234], ["N", 0.1667, 0.3333, 0.4234], ["N", 0.3333, 0.6667, 0.4234], ["N", 0.3333, 0.1667, 0.4234], ["N", 0.5, 0.5, 0.4234], ["N", 0.6667, 0.8333, 0.4234], ["N", 0.5, 0.0, 0.4234], ["N", 0.6667, 0.3333, 0.4234], ["N", 0.8333, 0.6667, 0.4234], ["N", 0.8333, 0.1667, 0.4234], ["Ga", 0.0, 0.5, 0.3812], ["Ga", 0.1667, 0.8333, 0.3812], ["Ga", 0.0, 0.0, 0.3812], ["Ga", 0.1667, 0.3333, 0.3812], ["Ga", 0.3333, 0.6667, 0.3812], ["Ga", 0.3333, 0.1667, 0.3812], ["Ga", 0.5, 0.5, 0.3812], ["Ga", 0.6667, 0.8333, 0.3812], ["Ga", 0.5, 0.0, 0.3812], ["Ga", 0.6667, 0.3333, 0.3812], ["Ga", 0.8333, 0.6667, 0.3812], ["Ga", 0.8333, 0.1667, 0.3812], ["N", 0.1667, 0.6667, 0.3674], ["N", 0.3333, 1.0, 0.3674], ["N", 0.1667, 0.1667, 0.3674], ["N", 0.3333, 0.5, 0.3674], ["N", 0.5, 0.8333, 0.3674], ["N", 0.5, 0.3333, 0.3674], ["N", 0.6667, 0.6667, 0.3674], ["N", 0.8333, 1.0, 0.3674], ["N", 0.6667, 0.1667, 0.3674], ["N", 0.8333, 0.5, 0.3674], ["N", 0.0, 0.8333, 0.3674], ["N", 1.0, 0.3333, 0.3674], ["H", 0.3333, 1.0, 0.3454], ["H", 0.1667, 0.1667, 0.3454], ["H", 0.3333, 0.5, 0.3454], ["H", 0.5, 0.8333, 0.3454], ["H", 0.6667, 0.6667, 0.3454], ["H", 0.6667, 0.1667, 0.3454], ["H", 0.8333, 0.5, 0.3454], ["H", 0.0, 0.8333, 0.3454], ["H", 1.0, 0.3333, 0.3454], ["Ga", 0.9994, 0.4946, 0.0046], ["Ga", 0.1645, 0.826, 0.0002], ["Ga", 0.0, 0.9991, 0.0009], ["Ga", 0.1645, 0.3316, 0.0003], ["Ga", 0.3339, 0.6658, 1.0], ["Ga", 0.3324, 0.1625, 0.9982], ["Ga", 0.5023, 0.4976, 0.9982], ["Ga", 0.6653, 0.8267, 0.9985], ["Ga", 0.4972, 0.9956, 0.999], ["Ga", 0.6668, 0.3271, 0.9979], ["Ga", 0.8364, 0.6625, 0.0036], ["Ga", 0.8283, 0.163, 0.9977], ["N", 0.1678, 0.6622, 0.0155], ["N", 0.329, 0.996, 0.013], ["N", 0.1693, 0.1661, 0.0135], ["N", 0.336, 0.4985, 0.013], ["N", 0.5015, 0.8307, 0.0133], ["N", 0.4997, 0.3293, 0.0119], ["N", 0.668, 0.6626, 0.0137], ["N", 0.83, 0.9971, 0.0127], ["N", 0.6634, 0.162, 0.0134], ["N", 0.8297, 0.4926, 0.015], ["N", 0.0007, 0.8322, 0.0148], ["N", 0.9945, 0.3256, 0.0144], ["Ga", 0.1678, 0.667, 0.0569], ["Ga", 0.3331, 0.0, 0.0555], ["Ga", 0.1678, 0.1668, 0.0558], ["Ga", 0.3341, 0.5001, 0.0555], ["Ga", 0.5006, 0.8334, 0.0555], ["Ga", 0.5002, 0.3328, 0.0549], ["Ga", 0.6661, 0.6664, 0.056], ["Ga", 0.8324, 0.9999, 0.0553], ["Ga", 0.6666, 0.1662, 0.0554], ["Ga", 0.8317, 0.498, 0.0569], ["Ga", 0.0009, 0.8339, 0.0566], ["Ga", 0.9988, 0.331, 0.0564], ["N", 0.0, 0.5, 0.0698], ["N", 0.1667, 0.8333, 0.0698], ["N", 0.0, 0.0, 0.0698], ["N", 0.1667, 0.3333, 0.0698], ["N", 0.3333, 0.6667, 0.0698], ["N", 0.3333, 0.1667, 0.0698], ["N", 0.5, 0.5, 0.0698], ["N", 0.6667, 0.8333, 0.0698], ["N", 0.5, 0.0, 0.0698], ["N", 0.6667, 0.3333, 0.0698], ["N", 0.8333, 0.6667, 0.0698], ["N", 0.8333, 0.1667, 0.0698], ["Ga", 0.0, 0.5, 0.1121], ["Ga", 0.1667, 0.8333, 0.1121], ["Ga", 0.0, 0.0, 0.1121], ["Ga", 0.1667, 0.3333, 0.1121], ["Ga", 0.3333, 0.6667, 0.1121], ["Ga", 0.3333, 0.1667, 0.1121], ["Ga", 0.5, 0.5, 0.1121], ["Ga", 0.6667, 0.8333, 0.1121], ["Ga", 0.5, 0.0, 0.1121], ["Ga", 0.6667, 0.3333, 0.1121], ["Ga", 0.8333, 0.6667, 0.1121], ["Ga", 0.8333, 0.1667, 0.1121], ["N", 0.1667, 0.6667, 0.1259], ["N", 0.3333, 1.0, 0.1259], ["N", 0.1667, 0.1667, 0.1259], ["N", 0.3333, 0.5, 0.1259], ["N", 0.5, 0.8333, 0.1259], ["N", 0.5, 0.3333, 0.1259], ["N", 0.6667, 0.6667, 0.1259], ["N", 0.8333, 1.0, 0.1259], ["N", 0.6667, 0.1667, 0.1259], ["N", 0.8333, 0.5, 0.1259], ["N", 0.0, 0.8333, 0.1259], ["N", 1.0, 0.3333, 0.1259], ["Ga", 0.1667, 0.6667, 0.1681], ["Ga", 0.3333, 1.0, 0.1681], ["Ga", 0.1667, 0.1667, 0.1681], ["Ga", 0.3333, 0.5, 0.1681], ["Ga", 0.5, 0.8333, 0.1681], ["Ga", 0.5, 0.3333, 0.1681], ["Ga", 0.6667, 0.6667, 0.1681], ["Ga", 0.8333, 1.0, 0.1681], ["Ga", 0.6667, 0.1667, 0.1681], ["Ga", 0.8333, 0.5, 0.1681], ["Ga", 0.0, 0.8333, 0.1681], ["Ga", 1.0, 0.3333, 0.1681], ["N", 0.0, 0.5, 0.1819], ["N", 0.1667, 0.8333, 0.1819], ["N", 0.0, 0.0, 0.1819], ["N", 0.1667, 0.3333, 0.1819], ["N", 0.3333, 0.6667, 0.1819], ["N", 0.3333, 0.1667, 0.1819], ["N", 0.5, 0.5, 0.1819], ["N", 0.6667, 0.8333, 0.1819], ["N", 0.5, 0.0, 0.1819], ["N", 0.6667, 0.3333, 0.1819], ["N", 0.8333, 0.6667, 0.1819], ["N", 0.8333, 0.1667, 0.1819], ["Ga", 0.0, 0.5, 0.2241], ["Ga", 0.1667, 0.8333, 0.2241], ["Ga", 0.0, 0.0, 0.2241], ["Ga", 0.1667, 0.3333, 0.2241], ["Ga", 0.3333, 0.6667, 0.2241], ["Ga", 0.3333, 0.1667, 0.2241], ["Ga", 0.5, 0.5, 0.2241], ["Ga", 0.6667, 0.8333, 0.2241], ["Ga", 0.5, 0.0, 0.2241], ["Ga", 0.6667, 0.3333, 0.2241], ["Ga", 0.8333, 0.6667, 0.2241], ["Ga", 0.8333, 0.1667, 0.2241], ["N", 0.1667, 0.6667, 0.2379], ["N", 0.3333, 1.0, 0.2379], ["N", 0.1667, 0.1667, 0.2379], ["N", 0.3333, 0.5, 0.2379], ["N", 0.5, 0.8333, 0.2379], ["N", 0.5, 0.3333, 0.2379], ["N", 0.6667, 0.6667, 0.2379], ["N", 0.8333, 1.0, 0.2379], ["N", 0.6667, 0.1667, 0.2379], ["N", 0.8333, 0.5, 0.2379], ["N", 0.0, 0.8333, 0.2379], ["N", 1.0, 0.3333, 0.2379], ["H", 0.3333, 1.0, 0.2599], ["H", 0.1667, 0.1667, 0.2599], ["H", 0.3333, 0.5, 0.2599], ["H", 0.5, 0.8333, 0.2599], ["H", 0.6667, 0.6667, 0.2599], ["H", 0.6667, 0.1667, 0.2599], ["H", 0.8333, 0.5, 0.2599], ["H", 0.0, 0.8333, 0.2599], ["H", 1.0, 0.3333, 0.2599], ["N", 0.9333, 0.6358, 0.7668], ["Mg", 0.8215, 0.6015, 0.7291], ["Mg", 0.5106, 0.8411, 0.6684], ["B", 0.8389, 0.5373, 0.7861], ["Mg", 0.1223, 0.6419, 0.7609], ["O", 0.3711, 0.1709, 0.7388], ["Mg", 0.0686, 0.5353, 0.8241], ["Mg", 0.4044, 0.079, 0.8709], ["O", 0.0314, 0.4589, 0.9107], ["O", 0.1013, 0.2129, 0.7424], ["B", 0.8244, 0.8444, 0.824], ["B", 0.4333, 0.2244, 0.8092], ["O", 0.4606, 0.6441, 0.686], ["Mg", 0.856, 0.3509, 0.9397], ["Mg", 0.663, 0.6526, 0.6624], ["O", 0.3657, 0.3051, 0.6987], ["Mg", 0.0861, 0.834, 0.7195], ["B", 0.5975, 0.9855, 0.7241], ["Mg", 0.7279, 0.6668, 0.9421], ["O", 0.6692, 0.9218, 0.7342], ["O", 0.8659, 0.828, 0.9145], ["O", 0.8707, 0.4628, 0.808], ["O", 0.3879, 0.4734, 0.7449], ["Mg", 0.4726, 0.3809, 0.855], ["N", 0.9577, 0.0853, 0.9075], ["Mg", 0.3016, 0.7856, 0.8625], ["B", 0.6701, 0.2504, 0.8786], ["O", 0.4964, 0.9817, 0.6449], ["O", 0.0946, 0.1731, 0.8386], ["B", 0.3163, 0.1745, 0.7115], ["B", 0.3308, 0.5938, 0.6737], ["O", 0.3161, 0.5114, 0.9157], ["Mg", 0.7405, 0.7356, 0.8788], ["Mg", 0.1159, 0.1613, 0.8792], ["Mg", 0.1381, 0.0268, 0.6572], ["O", 0.1945, 0.6967, 0.802], ["Mg", 0.2322, 0.1794, 0.7693], ["O", 0.6951, 0.3142, 0.6452], ["O", 0.7058, 0.8521, 0.6478], ["Mg", 0.174, 0.4994, 0.9426], ["B", 0.5419, 0.0664, 0.7951], ["O", 0.4597, 0.1692, 0.9144], ["Mg", 0.0358, 0.6923, 0.6597], ["B", 0.3103, 0.4141, 0.8975], ["Mg", 0.9468, 0.8355, 0.778], ["O", 0.7631, 0.8683, 0.8483], ["O", 0.2374, 0.9182, 0.8522], ["O", 0.8367, 0.1961, 0.6428], ["O", 0.145, 0.0001, 0.7896], ["O", 0.8759, 0.6533, 0.9622], ["O", 0.0466, 0.3509, 0.821], ["O", 0.5275, 0.1905, 0.7958], ["B", 0.9889, 0.2357, 0.7517], ["O", 0.6736, 0.3194, 0.9578], ["O", 0.6192, 0.1082, 0.7364], ["Mg", 0.0333, 0.0519, 0.7151], ["O", 0.9589, 0.98, 0.641], ["O", 0.002, 0.0055, 0.9613], ["N", 0.7743, 0.8347, 0.7951], ["O", 0.691, 0.6399, 0.7042], ["O", 0.8317, 0.3135, 0.6836], ["Mg", 0.4759, 0.6417, 0.8582], ["N", 0.0991, 0.6181, 0.8656], ["Mg", 0.5537, 0.3323, 0.761], ["B", 0.9506, 0.957, 0.8997], ["O", 0.5334, 0.5163, 0.9583], ["Mg", 0.7795, 0.2888, 0.7249], ["Mg", 0.4948, 0.506, 0.7107], ["O", 0.472, 0.9887, 0.9603], ["N", 0.129, 0.7725, 0.9603], ["O", 0.6029, 0.1208, 0.8653], ["O", 0.6534, 0.9768, 0.9109], ["B", 0.0103, 0.2308, 0.8359], ["O", 0.1741, 0.8702, 0.6452], ["O", 0.4239, 0.9523, 0.7833], ["O", 0.2309, 0.9847, 0.9227], ["O", 0.4004, 0.3031, 0.7919], ["Mg", 0.3989, 0.9974, 0.7398], ["O", 0.3336, 0.668, 0.6485], ["Mg", 0.4735, 0.6454, 0.9397], ["O", 0.4531, 0.6413, 0.7834], ["Mg", 0.1304, 0.0134, 0.8317], ["O", 0.8311, 0.6448, 0.6463], ["O", 0.2123, 0.4905, 0.6863], ["O", 0.5074, 0.4917, 0.6444], ["O", 0.8741, 0.167, 0.8476], ["B", 0.8449, 0.9404, 0.6586], ["O", 0.2164, 0.8349, 0.7461], ["N", 0.6558, 0.3683, 0.8693], ["O", 0.328, 0.1569, 0.6428], ["O", 0.2475, 0.5692, 0.7543], ["B", 0.3404, 0.1051, 0.9315], ["N", 0.208, 0.0435, 0.6983], ["O", 0.4069, 0.8296, 0.9015], ["O", 0.4884, 0.9275, 0.7043], ["O", 0.9405, 0.8743, 0.7353], ["Mg", 0.0317, 0.7748, 0.8625], ["O", 0.668, 0.5203, 0.9104], ["Mg", 0.7401, 0.9789, 0.7756], ["O", 0.3889, 0.1939, 0.8373], ["O", 0.1395, 0.3333, 0.9619], ["B", 0.0017, 0.6469, 0.961], ["Mg", 0.1906, 0.4196, 0.726], ["O", 0.3304, 0.671, 0.9598], ["Mg", 0.0397, 0.372, 0.6629], ["Mg", 0.7607, 0.8284, 0.718], ["B", 0.7229, 0.4984, 0.8858], ["B", 0.5424, 0.8514, 0.9025], ["Mg", 0.7433, 0.5062, 0.8339], ["B", 0.778, 0.2639, 0.6566], ["Mg", 0.5346, 0.3555, 0.938], ["Mg", 0.6531, 0.9716, 0.84], ["Mg", 0.8181, 0.1295, 0.8887], ["Mg", 0.6139, 0.1201, 0.9353], ["O", 0.5969, 0.5722, 0.8403], ["O", 0.7539, 0.2606, 0.9027], ["Mg", 0.615, 0.6314, 0.7985], ["Mg", 0.809, 0.4839, 0.6741], ["O", 0.2623, 0.2766, 0.9056], ["O", 0.0381, 0.9508, 0.8791], ["O", 0.8308, 0.6152, 0.8719], ["O", 0.3368, 0.1826, 0.956], ["Mg", 0.3958, 0.7671, 0.8005], ["O", 0.6908, 0.4016, 0.7289], ["O", 0.0019, 0.5126, 0.6446], ["Mg", 0.0461, 0.8781, 0.9412], ["O", 0.3511, 0.4462, 0.8692], ["Mg", 0.1337, 0.1844, 0.9402], ["O", 0.9774, 0.3315, 0.7348], ["O", 0.9392, 0.8196, 0.8283], ["Mg", 0.816, 0.9902, 0.9417], ["Mg", 0.3192, 0.8351, 0.9408], ["Mg", 0.2231, 0.8781, 0.789], ["O", 0.8081, 0.1605, 0.9574], ["O", 0.5665, 0.7394, 0.8964], ["O", 0.8677, 0.9711, 0.687], ["O", 0.1578, 0.3027, 0.6442], ["Mg", 0.8409, 0.2509, 0.8074], ["B", 0.0638, 0.5353, 0.888], ["Mg", 0.3389, 0.3292, 0.6582], ["N", 0.6605, 0.0655, 0.8029], ["Mg", 0.3642, 0.0171, 0.6643], ["O", 0.4575, 0.7917, 0.8408], ["O", 0.6698, 0.8035, 0.9585], ["O", 0.9927, 0.515, 0.9629], ["B", 0.3653, 0.564, 0.7616], ["O", 0.9071, 0.1682, 0.774], ["O", 0.9665, 0.6518, 0.6983], ["O", 0.6964, 0.5039, 0.7897]]}, "structure_after_r2scan": {"lattice_angstrom": [[9.567, 5.524, 0.0], [-9.567, 5.524, 0.0], [0.0, 0.0, 46.352]], "sites_fractional": [["Ga", 0.004, 0.5042, 0.6048], ["Ga", 0.1703, 0.8393, 0.6057], ["Ga", 0.9931, 0.9976, 0.601], ["Ga", 0.1629, 0.3274, 0.6054], ["Ga", 0.3323, 0.6639, 0.6075], ["Ga", 0.3352, 0.1658, 0.6034], ["Ga", 0.5, 0.499, 0.6054], ["Ga", 0.6714, 0.8379, 0.6045], ["Ga", 0.501, 0.9987, 0.6062], ["Ga", 0.6682, 0.3326, 0.606], ["Ga", 0.8326, 0.6615, 0.6071], ["Ga", 0.8334, 0.1752, 0.6043], ["N", 0.1728, 0.6734, 0.5919], ["N", 0.3363, 1.0, 0.5909], ["N", 0.165, 0.1625, 0.5904], ["N", 0.3316, 0.4984, 0.5922], ["N", 0.5008, 0.83, 0.5927], ["N", 0.5031, 0.3341, 0.5915], ["N", 0.6692, 0.6694, 0.5925], ["N", 0.83, 0.0059, 0.5905], ["N", 0.6638, 0.1657, 0.5911], ["N", 0.8334, 0.4987, 0.5914], ["N", 0.9978, 0.8301, 0.5916], ["N", 0.0025, 0.3364, 0.5907], ["Ga", 0.1682, 0.6679, 0.5498], ["Ga", 0.3338, 0.9996, 0.5492], ["Ga", 0.1672, 0.1671, 0.5487], ["Ga", 0.3329, 0.5003, 0.5499], ["Ga", 0.4994, 0.8326, 0.55], ["Ga", 0.5013, 0.3337, 0.5494], ["Ga", 0.6674, 0.6669, 0.5498], ["Ga", 0.8321, 0.0011, 0.5485], ["Ga", 0.6657, 0.1666, 0.5494], ["Ga", 0.8332, 0.4997, 0.5496], ["Ga", 0.9997, 0.8314, 0.5493], ["Ga", 0.0007, 0.3341, 0.5491], ["N", 0.0, 0.5, 0.5355], ["N", 0.1667, 0.8333, 0.5355], ["N", 0.0, 0.0, 0.5355], ["N", 0.1667, 0.3333, 0.5355], ["N", 0.3333, 0.6667, 0.5355], ["N", 0.3333, 0.1667, 0.5355], ["N", 0.5, 0.5, 0.5355], ["N", 0.6667, 0.8333, 0.5355], ["N", 0.5, 0.0, 0.5355], ["N", 0.6667, 0.3333, 0.5355], ["N", 0.8333, 0.6667, 0.5355], ["N", 0.8333, 0.1667, 0.5355], ["Ga", 0.0, 0.5, 0.4932], ["Ga", 0.1667, 0.8333, 0.4932], ["Ga", 0.0, 0.0, 0.4932], ["Ga", 0.1667, 0.3333, 0.4932], ["Ga", 0.3333, 0.6667, 0.4932], ["Ga", 0.3333, 0.1667, 0.4932], ["Ga", 0.5, 0.5, 0.4932], ["Ga", 0.6667, 0.8333, 0.4932], ["Ga", 0.5, 0.0, 0.4932], ["Ga", 0.6667, 0.3333, 0.4932], ["Ga", 0.8333, 0.6667, 0.4932], ["Ga", 0.8333, 0.1667, 0.4932], ["N", 0.1667, 0.6667, 0.4794], ["N", 0.3333, 1.0, 0.4794], ["N", 0.1667, 0.1667, 0.4794], ["N", 0.3333, 0.5, 0.4794], ["N", 0.5, 0.8333, 0.4794], ["N", 0.5, 0.3333, 0.4794], ["N", 0.6667, 0.6667, 0.4794], ["N", 0.8333, 1.0, 0.4794], ["N", 0.6667, 0.1667, 0.4794], ["N", 0.8333, 0.5, 0.4794], ["N", 0.0, 0.8333, 0.4794], ["N", 1.0, 0.3333, 0.4794], ["Ga", 0.1667, 0.6667, 0.4372], ["Ga", 0.3333, 1.0, 0.4372], ["Ga", 0.1667, 0.1667, 0.4372], ["Ga", 0.3333, 0.5, 0.4372], ["Ga", 0.5, 0.8333, 0.4372], ["Ga", 0.5, 0.3333, 0.4372], ["Ga", 0.6667, 0.6667, 0.4372], ["Ga", 0.8333, 1.0, 0.4372], ["Ga", 0.6667, 0.1667, 0.4372], ["Ga", 0.8333, 0.5, 0.4372], ["Ga", 0.0, 0.8333, 0.4372], ["Ga", 1.0, 0.3333, 0.4372], ["N", 0.0, 0.5, 0.4234], ["N", 0.1667, 0.8333, 0.4234], ["N", 0.0, 0.0, 0.4234], ["N", 0.1667, 0.3333, 0.4234], ["N", 0.3333, 0.6667, 0.4234], ["N", 0.3333, 0.1667, 0.4234], ["N", 0.5, 0.5, 0.4234], ["N", 0.6667, 0.8333, 0.4234], ["N", 0.5, 0.0, 0.4234], ["N", 0.6667, 0.3333, 0.4234], ["N", 0.8333, 0.6667, 0.4234], ["N", 0.8333, 0.1667, 0.4234], ["Ga", 0.0, 0.5, 0.3812], ["Ga", 0.1667, 0.8333, 0.3812], ["Ga", 0.0, 0.0, 0.3812], ["Ga", 0.1667, 0.3333, 0.3812], ["Ga", 0.3333, 0.6667, 0.3812], ["Ga", 0.3333, 0.1667, 0.3812], ["Ga", 0.5, 0.5, 0.3812], ["Ga", 0.6667, 0.8333, 0.3812], ["Ga", 0.5, 0.0, 0.3812], ["Ga", 0.6667, 0.3333, 0.3812], ["Ga", 0.8333, 0.6667, 0.3812], ["Ga", 0.8333, 0.1667, 0.3812], ["N", 0.1667, 0.6667, 0.3674], ["N", 0.3333, 1.0, 0.3674], ["N", 0.1667, 0.1667, 0.3674], ["N", 0.3333, 0.5, 0.3674], ["N", 0.5, 0.8333, 0.3674], ["N", 0.5, 0.3333, 0.3674], ["N", 0.6667, 0.6667, 0.3674], ["N", 0.8333, 1.0, 0.3674], ["N", 0.6667, 0.1667, 0.3674], ["N", 0.8333, 0.5, 0.3674], ["N", 0.0, 0.8333, 0.3674], ["N", 1.0, 0.3333, 0.3674], ["H", 0.3333, 1.0, 0.3454], ["H", 0.1667, 0.1667, 0.3454], ["H", 0.3333, 0.5, 0.3454], ["H", 0.5, 0.8333, 0.3454], ["H", 0.6667, 0.6667, 0.3454], ["H", 0.6667, 0.1667, 0.3454], ["H", 0.8333, 0.5, 0.3454], ["H", 0.0, 0.8333, 0.3454], ["H", 1.0, 0.3333, 0.3454], ["Ga", 0.9995, 0.4976, 0.0048], ["Ga", 0.1641, 0.8291, 0.0002], ["Ga", 0.0012, 0.0027, 0.0008], ["Ga", 0.1649, 0.3356, 0.0006], ["Ga", 0.3341, 0.67, 0.0001], ["Ga", 0.3333, 0.1663, 0.9982], ["Ga", 0.5025, 0.5016, 0.9983], ["Ga", 0.6661, 0.8307, 0.9989], ["Ga", 0.498, 0.9993, 0.9991], ["Ga", 0.6669, 0.3305, 0.9982], ["Ga", 0.8357, 0.6651, 0.0035], ["Ga", 0.8286, 0.1666, 0.9979], ["N", 0.1677, 0.6655, 0.0155], ["N", 0.3291, 0.999, 0.013], ["N", 0.1702, 0.1698, 0.0135], ["N", 0.3365, 0.5025, 0.0132], ["N", 0.5021, 0.8344, 0.0135], ["N", 0.5, 0.3329, 0.0121], ["N", 0.6684, 0.666, 0.0139], ["N", 0.8315, 0.0008, 0.0128], ["N", 0.6639, 0.1653, 0.0137], ["N", 0.8301, 0.4959, 0.0152], ["N", 0.0004, 0.835, 0.0148], ["N", 0.9948, 0.329, 0.0147], ["Ga", 0.1679, 0.6674, 0.0569], ["Ga", 0.333, 0.0004, 0.0554], ["Ga", 0.168, 0.1673, 0.0557], ["Ga", 0.3342, 0.5007, 0.0554], ["Ga", 0.5006, 0.8339, 0.0555], ["Ga", 0.5001, 0.3333, 0.0549], ["Ga", 0.6662, 0.6667, 0.056], ["Ga", 0.8325, 0.0004, 0.0552], ["Ga", 0.6665, 0.1666, 0.0554], ["Ga", 0.8317, 0.4984, 0.0569], ["Ga", 0.0007, 0.8342, 0.0565], ["Ga", 0.9987, 0.3314, 0.0564], ["N", 0.0, 0.5, 0.0698], ["N", 0.1667, 0.8333, 0.0698], ["N", 0.0, 0.0, 0.0698], ["N", 0.1667, 0.3333, 0.0698], ["N", 0.3333, 0.6667, 0.0698], ["N", 0.3333, 0.1667, 0.0698], ["N", 0.5, 0.5, 0.0698], ["N", 0.6667, 0.8333, 0.0698], ["N", 0.5, 0.0, 0.0698], ["N", 0.6667, 0.3333, 0.0698], ["N", 0.8333, 0.6667, 0.0698], ["N", 0.8333, 0.1667, 0.0698], ["Ga", 0.0, 0.5, 0.1121], ["Ga", 0.1667, 0.8333, 0.1121], ["Ga", 0.0, 0.0, 0.1121], ["Ga", 0.1667, 0.3333, 0.1121], ["Ga", 0.3333, 0.6667, 0.1121], ["Ga", 0.3333, 0.1667, 0.1121], ["Ga", 0.5, 0.5, 0.1121], ["Ga", 0.6667, 0.8333, 0.1121], ["Ga", 0.5, 0.0, 0.1121], ["Ga", 0.6667, 0.3333, 0.1121], ["Ga", 0.8333, 0.6667, 0.1121], ["Ga", 0.8333, 0.1667, 0.1121], ["N", 0.1667, 0.6667, 0.1259], ["N", 0.3333, 1.0, 0.1259], ["N", 0.1667, 0.1667, 0.1259], ["N", 0.3333, 0.5, 0.1259], ["N", 0.5, 0.8333, 0.1259], ["N", 0.5, 0.3333, 0.1259], ["N", 0.6667, 0.6667, 0.1259], ["N", 0.8333, 1.0, 0.1259], ["N", 0.6667, 0.1667, 0.1259], ["N", 0.8333, 0.5, 0.1259], ["N", 0.0, 0.8333, 0.1259], ["N", 1.0, 0.3333, 0.1259], ["Ga", 0.1667, 0.6667, 0.1681], ["Ga", 0.3333, 1.0, 0.1681], ["Ga", 0.1667, 0.1667, 0.1681], ["Ga", 0.3333, 0.5, 0.1681], ["Ga", 0.5, 0.8333, 0.1681], ["Ga", 0.5, 0.3333, 0.1681], ["Ga", 0.6667, 0.6667, 0.1681], ["Ga", 0.8333, 1.0, 0.1681], ["Ga", 0.6667, 0.1667, 0.1681], ["Ga", 0.8333, 0.5, 0.1681], ["Ga", 0.0, 0.8333, 0.1681], ["Ga", 1.0, 0.3333, 0.1681], ["N", 0.0, 0.5, 0.1819], ["N", 0.1667, 0.8333, 0.1819], ["N", 0.0, 0.0, 0.1819], ["N", 0.1667, 0.3333, 0.1819], ["N", 0.3333, 0.6667, 0.1819], ["N", 0.3333, 0.1667, 0.1819], ["N", 0.5, 0.5, 0.1819], ["N", 0.6667, 0.8333, 0.1819], ["N", 0.5, 0.0, 0.1819], ["N", 0.6667, 0.3333, 0.1819], ["N", 0.8333, 0.6667, 0.1819], ["N", 0.8333, 0.1667, 0.1819], ["Ga", 0.0, 0.5, 0.2241], ["Ga", 0.1667, 0.8333, 0.2241], ["Ga", 0.0, 0.0, 0.2241], ["Ga", 0.1667, 0.3333, 0.2241], ["Ga", 0.3333, 0.6667, 0.2241], ["Ga", 0.3333, 0.1667, 0.2241], ["Ga", 0.5, 0.5, 0.2241], ["Ga", 0.6667, 0.8333, 0.2241], ["Ga", 0.5, 0.0, 0.2241], ["Ga", 0.6667, 0.3333, 0.2241], ["Ga", 0.8333, 0.6667, 0.2241], ["Ga", 0.8333, 0.1667, 0.2241], ["N", 0.1667, 0.6667, 0.2379], ["N", 0.3333, 1.0, 0.2379], ["N", 0.1667, 0.1667, 0.2379], ["N", 0.3333, 0.5, 0.2379], ["N", 0.5, 0.8333, 0.2379], ["N", 0.5, 0.3333, 0.2379], ["N", 0.6667, 0.6667, 0.2379], ["N", 0.8333, 1.0, 0.2379], ["N", 0.6667, 0.1667, 0.2379], ["N", 0.8333, 0.5, 0.2379], ["N", 0.0, 0.8333, 0.2379], ["N", 1.0, 0.3333, 0.2379], ["H", 0.3333, 1.0, 0.2599], ["H", 0.1667, 0.1667, 0.2599], ["H", 0.3333, 0.5, 0.2599], ["H", 0.5, 0.8333, 0.2599], ["H", 0.6667, 0.6667, 0.2599], ["H", 0.6667, 0.1667, 0.2599], ["H", 0.8333, 0.5, 0.2599], ["H", 0.0, 0.8333, 0.2599], ["H", 1.0, 0.3333, 0.2599], ["N", 0.9518, 0.6501, 0.7696], ["Mg", 0.8409, 0.6248, 0.7331], ["Mg", 0.5208, 0.8531, 0.6687], ["B", 0.8535, 0.5507, 0.7881], ["Mg", 0.1384, 0.6534, 0.762], ["O", 0.3839, 0.1795, 0.7385], ["Mg", 0.0818, 0.5515, 0.8248], ["Mg", 0.415, 0.0953, 0.871], ["O", 0.033, 0.4723, 0.9109], ["O", 0.1113, 0.2166, 0.7426], ["B", 0.8387, 0.8658, 0.8251], ["B", 0.4468, 0.2401, 0.8094], ["O", 0.4771, 0.6557, 0.6863], ["Mg", 0.8556, 0.3585, 0.9402], ["Mg", 0.6574, 0.6571, 0.662], ["O", 0.3718, 0.3108, 0.6988], ["Mg", 0.0999, 0.8412, 0.7196], ["B", 0.6146, 0.9953, 0.725], ["Mg", 0.7295, 0.677, 0.9419], ["O", 0.6865, 0.9328, 0.7355], ["O", 0.8641, 0.8394, 0.915], ["O", 0.8808, 0.4747, 0.8103], ["O", 0.4021, 0.4831, 0.7456], ["Mg", 0.48, 0.3952, 0.8555], ["N", 0.9627, 0.0976, 0.9082], ["Mg", 0.3103, 0.8024, 0.8624], ["B", 0.6778, 0.263, 0.8791], ["O", 0.4943, 0.9853, 0.6453], ["O", 0.1093, 0.1883, 0.8389], ["B", 0.3238, 0.1804, 0.7116], ["B", 0.3473, 0.6019, 0.6733], ["O", 0.315, 0.5206, 0.9158], ["Mg", 0.7428, 0.7465, 0.8781], ["Mg", 0.1201, 0.1702, 0.8796], ["Mg", 0.1346, 0.0254, 0.6581], ["O", 0.2111, 0.7121, 0.8028], ["Mg", 0.2472, 0.1919, 0.7689], ["O", 0.6917, 0.3248, 0.6461], ["O", 0.7072, 0.8591, 0.6478], ["Mg", 0.174, 0.5092, 0.9429], ["B", 0.5571, 0.0839, 0.7957], ["O", 0.4652, 0.1803, 0.9147], ["Mg", 0.0209, 0.6834, 0.6603], ["B", 0.3121, 0.4237, 0.8979], ["Mg", 0.9583, 0.8482, 0.7797], ["O", 0.778, 0.8917, 0.8494], ["O", 0.2475, 0.9355, 0.8525], ["O", 0.8414, 0.2154, 0.6437], ["O", 0.1578, 0.0128, 0.789], ["O", 0.8721, 0.6543, 0.9624], ["O", 0.0682, 0.3705, 0.8203], ["O", 0.5422, 0.2076, 0.7962], ["B", 0.0011, 0.2439, 0.7511], ["O", 0.6738, 0.3248, 0.9584], ["O", 0.6357, 0.1193, 0.7368], ["Mg", 0.0349, 0.0504, 0.7164], ["O", 0.96, 0.9853, 0.641], ["O", 0.0074, 0.013, 0.9614], ["N", 0.7858, 0.8494, 0.7964], ["O", 0.6986, 0.6359, 0.7032], ["O", 0.836, 0.3372, 0.6841], ["Mg", 0.4765, 0.6518, 0.8591], ["N", 0.1089, 0.6357, 0.8662], ["Mg", 0.5672, 0.3478, 0.7614], ["B", 0.9541, 0.9686, 0.9007], ["O", 0.5337, 0.5237, 0.9586], ["Mg", 0.7947, 0.2997, 0.7254], ["Mg", 0.4999, 0.51, 0.7105], ["O", 0.4749, 0.9954, 0.9605], ["N", 0.1256, 0.776, 0.9604], ["O", 0.6121, 0.1335, 0.8655], ["O", 0.6603, 0.9875, 0.911], ["B", 0.0303, 0.2526, 0.8362], ["O", 0.1669, 0.8666, 0.646], ["O", 0.4387, 0.9689, 0.7841], ["O", 0.2435, 0.987, 0.9245], ["O", 0.4126, 0.3171, 0.7919], ["Mg", 0.4153, 0.0074, 0.7401], ["O", 0.3516, 0.6759, 0.6483], ["Mg", 0.4737, 0.6537, 0.9397], ["O", 0.4629, 0.6514, 0.784], ["Mg", 0.147, 0.0316, 0.831], ["O", 0.8263, 0.6478, 0.6471], ["O", 0.23, 0.4964, 0.6859], ["O", 0.5023, 0.4922, 0.6447], ["O", 0.8972, 0.1965, 0.8491], ["B", 0.8464, 0.9434, 0.6587], ["O", 0.2318, 0.8444, 0.7462], ["N", 0.6637, 0.381, 0.87], ["O", 0.3231, 0.1571, 0.643], ["O", 0.2534, 0.5688, 0.7554], ["B", 0.348, 0.1125, 0.9323], ["N", 0.2125, 0.0492, 0.6991], ["O", 0.4139, 0.8437, 0.9017], ["O", 0.5043, 0.9342, 0.7056], ["O", 0.9416, 0.8689, 0.7358], ["Mg", 0.0405, 0.7918, 0.8633], ["O", 0.671, 0.5303, 0.9108], ["Mg", 0.7552, 0.9955, 0.7768], ["O", 0.4011, 0.2095, 0.8374], ["O", 0.1418, 0.3433, 0.9623], ["B", 0.9989, 0.6505, 0.9611], ["Mg", 0.2039, 0.4258, 0.7259], ["O", 0.3315, 0.6796, 0.9602], ["Mg", 0.0461, 0.3831, 0.6637], ["Mg", 0.7625, 0.8271, 0.718], ["B", 0.7303, 0.5111, 0.8866], ["B", 0.5483, 0.863, 0.9026], ["Mg", 0.7524, 0.517, 0.835], ["B", 0.7832, 0.2861, 0.6572], ["Mg", 0.5387, 0.3655, 0.9379], ["Mg", 0.6602, 0.9862, 0.8408], ["Mg", 0.8274, 0.1454, 0.889], ["Mg", 0.6167, 0.1267, 0.9353], ["O", 0.6069, 0.5899, 0.8421], ["O", 0.7576, 0.2709, 0.9036], ["Mg", 0.627, 0.6476, 0.7999], ["Mg", 0.7773, 0.4905, 0.6847], ["O", 0.2662, 0.2869, 0.9062], ["O", 0.0496, 0.9628, 0.8823], ["O", 0.8382, 0.6291, 0.873], ["O", 0.3413, 0.1897, 0.9565], ["Mg", 0.4118, 0.7833, 0.8009], ["O", 0.7085, 0.4188, 0.7287], ["O", 0.0234, 0.5242, 0.6434], ["Mg", 0.0525, 0.8883, 0.94], ["O", 0.3553, 0.4566, 0.8697], ["Mg", 0.1329, 0.1948, 0.9402], ["O", 0.9901, 0.335, 0.7326], ["O", 0.9555, 0.8438, 0.8296], ["Mg", 0.8155, 0.9957, 0.9413], ["Mg", 0.3192, 0.846, 0.9404], ["Mg", 0.2362, 0.8909, 0.7887], ["O", 0.8096, 0.1665, 0.9579], ["O", 0.5697, 0.749, 0.8969], ["O", 0.87, 0.9696, 0.6872], ["O", 0.1546, 0.3039, 0.6444], ["Mg", 0.8572, 0.2678, 0.8085], ["B", 0.0693, 0.5502, 0.8884], ["Mg", 0.334, 0.3293, 0.6586], ["N", 0.6756, 0.0833, 0.8039], ["Mg", 0.3588, 0.0174, 0.6638], ["O", 0.4672, 0.8061, 0.8415], ["O", 0.6708, 0.8107, 0.959], ["O", 0.9926, 0.5194, 0.9635], ["B", 0.375, 0.5707, 0.7625], ["O", 0.9212, 0.1854, 0.7741], ["O", 0.9715, 0.659, 0.7003], ["O", 0.7102, 0.5199, 0.7906]]}, "definitions": "The barrier for holes is the channel's valence edge less the insulator's, and that for electrons is the insulator's conduction edge less the channel's. By our own rule, the glass's valence edge passes over one filled level for every 20 anions, which in oxides usually puts it 0.2 to 0.7 eV under the highest, and with nitrogen can put it further. Its conduction edge passes over up to as many empty levels that are spread over fewer than ten atoms.", "run_times": ["r²SCAN and HSE06 on the channel's crystal (4 atoms): 11 s on 16 vCPUs (Intel Xeon).", "melt, quench and vibrations of the glass with PET-MAD, 6 runs (134 atoms): 1,848 to 1,910 s each on 4 vCPUs (AMD EPYC).", "r²SCAN relaxation of the glass in the DFT code, 6 runs (134 atoms): 339 to 821 s each on 16 vCPUs (Intel Xeon).", "levels of the glass in the DFT code, once with HSE06 and twice with dielectric-dependent PBE0, 6 runs (134 atoms): 324 to 904 s each on 16 vCPUs (AMD EPYC, Intel Xeon).", "melt and quench of the insulator on the channel with PET-MAD, 10 runs (317 atoms): 910 to 1,846 s each on 16 vCPUs (AMD EPYC, Intel Xeon).", "r²SCAN relaxation of the stack in the DFT code, 10 runs (407 atoms): 368 to 1,564 s each on 16 vCPUs (Intel Xeon)."]}